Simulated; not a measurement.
{"formula": "Cs4Co3F10", "space_group": "P-1", "property": "band gap", "method": {"name": "HSE06, without phonons or spin–orbit coupling", "program": "dft", "known_error": "In our tests on 44 magnetic insulators of 3d metals, HSE06 missed the measured gap, mostly an edge of absorption, by 0.7 eV on average, and was usually too wide."}, "notes": ["The least direct gap is taken within one spin.", "Excitations within a partly filled d shell can absorb light far below this gap.", "Coordinates of k are in the reciprocal axes of the conventional cell.", "The remaining notes are on the crystal's structure and ground state.", "The crystal's structure is within 0.1 Å of space group Cmce.", "r²SCAN+U can choose the wrong magnetic order, or give one to a crystal that really has none.", "With a U, an order of the d orbitals can distort a crystal far more than it really does."], "values": {"band_gap_eV": 4.76, "gap_type": "between opposite spins", "valence_top_at": "zone-boundary point k = (0.5, 0, −0.5)", "conduction_bottom_at": "Γ", "least_direct_gap_eV": 4.84, "least_direct_gap_at": "zone-boundary point k = (0, 0.5, −0.5)", "sizes_of_the_largest_moments_within_atomic_spheres_μB": {"Co": 2.64}}, "structure": {"cell": {"a": 6.204, "b": 7.9, "c": 13.872, "alpha": 90.07, "beta": 90.06, "gamma": 113.01}, "sites": [["Cs", "2i", 0.0432, 0.0869, 0.3614], ["Cs", "2i", 0.2417, 0.4882, 0.1096], ["Cs", "2i", 0.2551, 0.5107, 0.6094], ["Cs", "2i", 0.4567, 0.9122, 0.8602], ["Co", "1a", 0, 0, 0], ["Co", "1f", 0.5, 0, 0.5], ["Co", "2i", 0.1226, 0.2406, 0.8459], ["Co", "2i", 0.3786, 0.7579, 0.3451], ["F", "2i", 0.0221, 0.0492, 0.1456], ["F", "2i", 0.115, 0.8001, 0.0377], ["F", "2i", 0.1334, 0.7702, 0.2507], ["F", "2i", 0.1848, 0.8019, 0.4625], ["F", "2i", 0.2449, 0.4902, 0.3549], ["F", "2i", 0.2525, 0.5092, 0.8542], ["F", "2i", 0.3148, 0.1982, 0.9622], ["F", "2i", 0.3622, 0.2311, 0.7479], ["F", "2i", 0.3838, 0.1988, 0.5373], ["F", "2i", 0.4759, 0.9515, 0.6459]], "relaxed_in": "r²SCAN+U (U = 2.3 eV on Co)", "starting_structure": "a measured one from the Crystallography Open Database"}, "ground_state": {"method": "r²SCAN+U", "program": "dft", "energy_above_hull_meV_per_atom": 0, "band_gap_eV": 3.63, "magnetic_order": "ferrimagnetic"}, "notes_on_the_results": {"notes": ["The valence top is in the spin of the positive moments, and the conduction bottom in the other.", "The remaining notes are on the crystal's structure and ground state.", "The crystal's relaxation began in space group Cmce with 34 atoms in the primitive cell, and didn't keep that symmetry.", "Its opposed Co moments are equal, as in an antiferromagnet, and it counts as ferrimagnetic only because no symmetry relates their sites."]}, "run_times": {"this_property": ["HSE06 single point with band energies (34 atoms, 12 k-points, bands at 7 k-points, spin-polarised): 2.1 min on 32 vCPUs (AMD EPYC)."]}}